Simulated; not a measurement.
{"formula": "TlAgSe", "space_group": "Pnma", "property": "Seebeck coefficient against doping and temperature", "of": {"carriers": "electrons"}, "method": {"name": "Boltzmann equation at a constant relaxation time, on r²SCAN's bands with spin–orbit coupling", "program": "The DFT code and BoltzTraP2 26.3.1", "known_error": "In our tests on 18 doped crystals with gaps under 1 eV in r²SCAN, it missed 76 measured coefficients by 24 μV/K in the median, and nine in ten by under 100. Our checks add no k-points between the lines that a note describes, so a value can occasionally be off by several times what they show, above all where many bands cross near an edge, as in a supercell."}, "notes": ["Each mass is that of one parabolic band with as many electrons and the same conductivity or Seebeck coefficient. Those are of the electrons alone, and count the undoped crystal's own among them.", "The values without an axis are for grains of all orientations side by side.", "While one sign of carrier conducts, the coefficient depends on how the relaxation time changes with energy, and not on its length. The second set of values has scattering in proportion to the density of states, which in doped crystals missed measurements by more, nearly always falling short, and sometimes had the wrong sign.", "Doping only moves the Fermi level in the static crystal's bands, which is crude at 10²¹ per cm³. Phonon drag and polarons are left out, and whether the crystal can be so doped or so heated isn't calculated.", "The remaining notes are on the crystal's structure and ground state.", "r²SCAN puts Cu's and Ag's filled d levels too high, so such a compound's gap is typically 0.6 to 1.1 eV too narrow, and can close.", "With spin–orbit coupling a gap in r²SCAN is usually too narrow, so it needn't be nearer the real one than the gap without."], "caution": "Some of these results are doubtful; see the notes after them.", "values": {"net_doping_per_cm3": [1e+18, 1e+19, 1e+20, 1e+21], "seebeck_coefficient_microvolt_per_K": {"300 K": [-436, -250, -101, -45], "600 K": [-551, -357, -180, -80], "900 K": [-353, -419, -244, -109]}, "seebeck_coefficient_with_scattering_by_density_of_states_microvolt_per_K": {"300 K": [-348, -167, -54, -11], "600 K": [-462, -269, -103, -16], "900 K": [-416, -329, -150, -32]}, "seebeck_coefficient_by_axis_microvolt_per_K": {"a": {"300 K": [-419, -232, -90, -43], "600 K": [-530, -337, -163, -76], "900 K": [-333, -399, -225, -104]}, "b": {"300 K": [-460, -270, -107, -42], "600 K": [-563, -368, -185, -72], "900 K": [-368, -423, -244, -99]}, "c": {"300 K": [-431, -247, -105, -52], "600 K": [-558, -366, -193, -95], "900 K": [-352, -436, -263, -126]}}, "conductivity_over_relaxation_time_1e18_per_ohm_m_s": {"300 K": [0.098, 0.97, 9.0, 60], "600 K": [0.088, 0.87, 8.2, 58], "900 K": [0.17, 0.78, 7.2, 55]}, "conductivity_over_relaxation_time_by_axis_1e18_per_ohm_m_s": {"a": {"300 K": [0.12, 1.1, 8.9, 44], "600 K": [0.089, 0.87, 7.6, 43], "900 K": [0.16, 0.71, 6.3, 42]}, "b": {"300 K": [0.1, 1.1, 12, 82], "600 K": [0.11, 1.1, 11, 77], "900 K": [0.22, 0.99, 9.4, 70]}, "c": {"300 K": [0.074, 0.72, 6.7, 55], "600 K": [0.067, 0.66, 6.3, 55], "900 K": [0.14, 0.63, 6.0, 54]}}, "undoped_seebeck_coefficient_microvolt_per_K": {"600 K": -309, "900 K": -213}, "undoped_seebeck_coefficient_with_scattering_by_density_of_states_microvolt_per_K": {"600 K": -567, "900 K": -391}, "undoped_seebeck_coefficient_by_axis_microvolt_per_K": {"a": {"600 K": -347, "900 K": -194}, "b": {"600 K": -324, "900 K": -234}, "c": {"600 K": -242, "900 K": -202}}, "undoped_conductivity_over_relaxation_time_1e18_per_ohm_m_s": {"600 K": 0.0061, "900 K": 0.14}, "undoped_conductivity_over_relaxation_time_by_axis_1e18_per_ohm_m_s": {"a": {"600 K": 0.0059, "900 K": 0.13}, "b": {"600 K": 0.0074, "900 K": 0.18}, "c": {"600 K": 0.0049, "900 K": 0.12}}, "undoped_carriers_of_each_sign_per_cm3": {"600 K": 4.9e+16, "900 K": 1.3e+18}, "fermi_level_above_the_conduction_band_bottom_eV": {"300 K": [-0.06, 0.01, 0.11, 0.34], "600 K": [-0.19, -0.06, 0.08, 0.33], "900 K": [-0.3, -0.17, 0.03, 0.31]}, "conductivity_mass_in_electron_masses": {"300 K": [0.29, 0.29, 0.31, 0.47], "600 K": [0.32, 0.32, 0.35, 0.48], "900 K": [0.37, 0.37, 0.39, 0.51]}, "seebeck_mass_in_electron_masses": {"300 K": [0.64, 0.68, 0.78, 1.5], "600 K": [0.79, 0.8, 0.87, 1.4], "900 K": [0.94, 0.94, 1.0, 1.3]}, "highest_power_factor_over_relaxation_time_1e10_W_per_m_K2_s": {"300 K": 12, "600 K": 38, "900 K": 66}, "doping_at_that_power_factor_per_cm3": {"300 K": 1e+21, "600 K": 1e+21, "900 K": 9e+20}, "seebeck_coefficient_at_that_power_factor_microvolt_per_K": {"300 K": -45, "600 K": -80, "900 K": -117}, "with_a_coefficient_of_at_least_100_microvolt_per_K": {"highest_power_factor_over_relaxation_time_1e10_W_per_m_K2_s": {"300 K": 9.3, "600 K": 34}, "doping_at_that_power_factor_per_cm3": {"300 K": 7e+19, "600 K": 5e+20}, "seebeck_coefficient_at_that_power_factor_microvolt_per_K": {"300 K": -120, "600 K": -101}}, "gap_of_these_bands_eV": 0.75}, "structure": {"cell": {"a": 8.419, "b": 4.67, "c": 7.559}, "sites": [["Tl", "4c", 0.0035, 0.25, 0.181], ["Ag", "4c", 0.3268, 0.25, 0.9155], ["Se", "4c", 0.1812, 0.25, 0.6016]], "relaxed_in": "r²SCAN", "starting_structure": "a calculated one from the Materials Project"}, "ground_state": {"method": "r²SCAN", "program": "dft", "energy_above_hull_meV_per_atom": 0, "magnetic_order": "none"}, "notes_on_the_results": {"notes": ["The undoped crystal's own electrons and holes change the coefficient by 10 μV/K or more up to 10¹⁹ per cm³ at 900 K, and the second set's often at heavier doping and lower temperature too. Those values hang on the gap, and on giving electrons and holes the same relaxation time. r²SCAN usually makes a gap too narrow. HSE06 gives these bands a gap of 0.99 eV.", "The bands have a gap of 0.75 eV, against a gap of 0.91 eV without spin–orbit coupling.", "Within 0.3 eV of their bottom, the conduction bands have minima at a point near k = (0, 0.5, 0.46) (2 valleys), at a point near k = (0.25, 0, 0) (2 valleys, 0.04 eV higher), at a point near k = (0.5, 0.23, 0.23) (4 valleys, 0.28 eV higher) and at the zone-boundary point k = (0, 0, 0.5) (one valley, shared by 2 bands, 0.29 eV higher). Here k is in the reciprocal axes of the conventional cell. Valleys with a barrier of under 15 meV between them count as one. Where two bands cross, the interpolation can make the crossing look like a valley.", "The sums count the calculated bands' states within 1.2 eV of the band edges, with BoltzTraP2's limit on the Fermi function's argument (fd._FD_XMAX) set to 60. For the second set, our script finds the mean squared velocity at each energy in bins of 0.005 meV, on up to eight randomly shifted k-meshes.", "BoltzTraP2 interpolated the bands from 1,079 k-points that symmetry leaves distinct, and misses further points near the edges by about 2 meV. The crystal's lattice planes lie up to 8.4 Å apart, so each k-point near a band edge was put on a line of 12 across the zone, at right angles to those planes. As a check, the sums were repeated with lines of half as many, and with a Fourier series that is smoother from one line to the next, each time with other random shifts. That changes the given tables of Seebeck coefficients and conductivities by 2% or less, with a coefficient's size taken as at least 86 μV/K and at most 500.", "The undoped values hang on the gap, and the coefficient above all on the assumption that electrons and holes have the same relaxation time. At 600 K they hold only for a perfect crystal, since a real one's defects can outnumber so few carriers. At 300 K so few carriers cross the gap that they aren't given.", "The highest power factor is sought among the dopings of 10¹⁷ to 10²¹ per cm³ that give the coefficient the carriers' own sign, and leave the Fermi level within 0.5 eV of the gap. At 300 and 600 K it is still rising at one of those limits. At 300 and 600 K its coefficient is under 100 μV/K in size, so the carriers' own conduction of heat would leave a poor thermoelectric."]}, "run_times": {"this_property": ["r²SCAN+SOC single point with band energies, 5 runs (12 atoms, 60 k-points): from 13 s (bands at 23 k-points) to 73 s (bands at 127 k-points) on 16 vCPUs, summing to 3.8 min.", "r²SCAN+SOC single point with band energies, 4 runs (12 atoms, 60 k-points): from 57 s (bands at 163 k-points) to 2.3 min (bands at 164 k-points) on 16 vCPUs (Intel Xeon), summing to 6.9 min.", "BoltzTraP2, band interpolation and Boltzmann transport, 3 runs (12 atoms, 12 bands): from 19 s to 44 s (both of those: 1,079 irreducible k-points) on 4 vCPUs (AMD EPYC), summing to 1.7 min.", "BoltzTraP2, band interpolation and search for valleys (12 atoms, 12 bands, 430 irreducible k-points): 10 s on 4 vCPUs (AMD EPYC).", "Together these used 3.0 vCPU-hours."]}}